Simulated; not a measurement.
{"formula": "Zr2PdIn", "space_group": "P4/mmm", "property": "orbital make-up of the electronic states", "method": {"name": "r²SCAN, with Löwdin's projections of the states", "program": "our DFT code", "known_error": "In our tests on 61 crystals, our DFT code and VASP agreed within 0.05 eV on a centre and 1 point on a share nine times in ten, but another choice of orbitals often changes a share by 10 to 60% of itself, and typically moves a centre by 0.1 eV, or by 0.3 for an early metal's d and 0.7 for a metal's p."}, "notes": ["Our DFT code projects the states on free atoms' orbitals, made orthogonal by Löwdin's method, and our own script averages over energy, so counts and shares are approximate.", "A shell's centre is the mean energy of the middle 80% of its filled states, over all its element's atoms, and its marks are the means around their 10% and 90% points. Its count includes its share of the bonds, so a formally empty shell has one too.", "Energies are from the Fermi level, and states are counted down to −12 eV, or −17 for Zr 4d, In 5s and In 5p. A shell may have gaps between its marks, so its centre is a mean and needn't be a level. Weight in a distant band can pull a mark far out, and the centre too.", "Densities of states are of both spins, and are converged to about 5%, except beside narrow peaks and in dips. Those at the Fermi level are averaged over about 0.1 eV, so beside a steep edge they take in its tail.", "The rest of the states lies in shells that aren't named, such as most elements' outer s, or in no orbital, as between the atoms. Most metals' empty p shells aren't projected on, so their neighbours' counts and shares take in part of that weight.", "These states are calculated without spin–orbit coupling, which would split In 5p."], "values": {"filled_shells": {"Zr 4d": {"electrons_per_atom": 3.0, "centre_eV": -1.76, "lower_mark_eV": -4.5, "upper_mark_eV": -0.2}, "Pd 4d": {"electrons_per_atom": 9.2, "centre_eV": -3.59, "lower_mark_eV": -4.4, "upper_mark_eV": -2.1}, "In 5s": {"electrons_per_atom": 1.1, "centre_eV": -6.02, "lower_mark_eV": -8.3, "upper_mark_eV": -2.8}, "In 5p": {"electrons_per_atom": 2.3, "centre_eV": -2.69, "lower_mark_eV": -6.5, "upper_mark_eV": -0.8}}, "states_at_the_fermi_level_per_eV_per_atom": 0.7, "mean_states_per_eV_per_atom_in_ranges_from_the_fermi_level": {"−1.5 to 0 eV": 0.79, "−0.3 to 0 eV": 1.08, "0 to 0.3 eV": 0.55, "0 to 1.5 eV": 0.71}, "shares_at_the_fermi_level_percent": {"Zr 4d": 75, "Pd 4d": 10, "In 5p": 5, "In 5s": 1, "the rest": 9}, "states_at_the_fermi_level_per_eV_per_atom_of_its_element": {"Zr 4d": 1.05, "Pd 4d": 0.29, "In 5s": 0.015, "In 5p": 0.14}}, "structure": {"cell": {"a": 3.119, "c": 8.25}, "sites": [["Zr", "2g", 0, 0, 0.2285], ["Pd", "1c", 0.5, 0.5, 0], ["In", "1d", 0.5, 0.5, 0.5]], "relaxed_in": "r²SCAN", "starting_structure": "a calculated one from the Alexandria database"}, "ground_state": {"method": "r²SCAN", "program": "our DFT code", "energy_above_hull_meV_per_atom": 80, "magnetic_order": "none"}, "notes_on_the_results": {"notes": ["Within 1.5 eV of the Fermi level the density of states, per eV and atom and averaged over about 0.1 eV, is highest (1.31) at −0.30 eV. It stays above half of that from −0.68 to +0.03 eV. Within 1.5 eV of the Fermi level it is lowest (0.47) at −0.90 eV."]}, "run_times": {"this_property": ["Our DFT code, r²SCAN single point with density of states (4 atoms, 605 k-points, 3,528-point k-mesh for the density of states): 22 s on 4 vCPUs (AMD EPYC)."]}}